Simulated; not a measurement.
{"formula": "Tl3PuS3", "space_group": "P2_1/m", "property": "band gap", "method": {"name": "HSE06, without phonons or spin–orbit coupling", "program": "dft", "known_error": "We have no test on such magnets, and in our tests on four magnetic dioxides of actinides HSE06 missed the measured gap by 0.3 eV on average."}, "notes": ["The least direct gap is taken within one spin.", "Spin–orbit coupling, which is left out, may narrow this gap.", "In our tests on 202 insulators with thallium, it took 0.15 eV off the gap in the median, and up to 1.0.", "HSE06's band edges were sought on its k-mesh, at points where the ground state's bands lie at or near their edges, and where its own levels pointed to a narrower gap. So a place that symmetry doesn't fix is usually taken from those bands, and is only rough.", "HSE06 with spin–orbit coupling isn't set up here for magnets.", "Coordinates of k are in the reciprocal axes of the conventional cell.", "The remaining notes are on the crystal's structure and ground state.", "A partly filled 5f shell has several states in r²SCAN, and a calculation can end in one that is up to 0.1 eV per atom above the lowest, with another gap and another ranking of the magnetic orders.", "r²SCAN puts the filled 5f levels of plutonium too high and the empty ones too low, so the real gap may be much wider than r²SCAN's.", "The ground state's two gaps alone don't show whether spin–orbit coupling has inverted the bands.", "r²SCAN+rVV10 can choose the wrong magnetic order, or give one to a crystal that really has none."], "caution": "The crystal's structure or ground state is in some doubt; see the notes after the results.", "values": {"band_gap_eV": 1.12, "gap_type": "between opposite spins", "valence_top_at": "zone-boundary point k = (0.5, 0, 0)", "conduction_bottom_at": "near k = (0, 0.46, 0)", "least_direct_gap_eV": 1.45, "least_direct_gap_at": "Γ", "band_gap_with_spin_orbit_eV": null}, "structure": {"cell": {"a": 8.497, "b": 4.136, "c": 11.75, "beta": 97.42}, "sites": [["Tl", "2e", 0.105, 0.25, 0.3521], ["Tl", "2e", 0.1811, 0.25, 0.8555], ["Tl", "2e", 0.6683, 0.25, 0.884], ["Pu", "2e", 0.6117, 0.25, 0.3825], ["S", "2e", 0.1676, 0.25, 0.6037], ["S", "2e", 0.6117, 0.25, 0.6198], ["S", "2e", 0.577, 0.25, 0.1459]], "relaxed_in": "r²SCAN+rVV10", "starting_structure": "a calculated one from the Alexandria database"}, "ground_state": {"method": "r²SCAN+rVV10", "program": "dft", "energy_above_hull_meV_per_atom": 0, "band_gap_eV": 0.28, "band_gap_with_spin_orbit_eV": 0.08, "magnetic_order": "ferromagnetic", "kind_of_order_is_decided_in_this_method": false}, "notes_on_the_results": {"notes": ["The valence top is in the majority spin, and the conduction bottom in the other.", "The remaining notes are on the crystal's structure and ground state.", "The ground state's moments on plutonium are the spins alone, without the orbital moments that spin–orbit coupling brings. The real moments on plutonium, and their order, may be quite different, or they may vanish.", "The magnetic order is undecided, since the lowest states are too close to rank with confidence.", "The gap depends on the order: in r²SCAN+rVV10 and on the same k-points, another state, with opposed spins and no net moment, has a gap that is 0.23 eV wider."]}, "run_times": {"this_property": ["HSE06 single point with band energies (14 atoms, 30 k-points, bands at 8 k-points, spin-polarised): 15 min on 16 vCPUs (Intel Xeon).", "HSE06 single point with band energies (14 atoms, 30 k-points, bands at 8 k-points, spin-polarised): 3.9 min on 32 vCPUs (Intel Xeon).", "PBEsol+U single point, 2 runs (14 atoms, 8 k-points, spin-polarised): 19 to 41 s each on 4 vCPUs (Intel Xeon).", "PBEsol+U search for the lowest filling of the orbitals (14 atoms, 8 k-points, spin-polarised, light settings): 2.0 min on 4 vCPUs (Intel Xeon).", "Together these used 6.2 vCPU-hours."]}}